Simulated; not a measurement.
{"film": "amorphous Ga–Zn oxide (Ga:Zn = 5:1)", "defect": "an oxygen vacancy", "method": "Plane-wave PAW DFT in VASP 6.6.1, with the potentials In_d, Ga_d_GW, Zn, O and H, at 450 eV, in a periodic amorphous cell of about 72 metal atoms, made self-consistent at the one k-point (¼, ¼, ¼). Each run begins with a rough one in PBEsol, which in a charged cell gives a BRMIX warning, as it starts from neutral atoms. Every run is a single point at a structure that r²SCAN relaxed in our DFT code, in a cell that a learned potential had quenched. A defect's structure is a minimum from a search about one site. It needn't be the lowest there, nor its charge the stable one. The cell has one defect for about 100 O, and a uniform background cancels any charge. Its O are matched to the perfect film's by the least movement, which also names any vacant site, and a distance from the defect is from the nearest of that site and its H. r²SCAN and LAK are meta-GGAs, and HSE06 is a screened hybrid. A shift is a core electron's binding energy, as XPS sees it, less its element's mean in the perfect cell. An initial-state shift has no hole, and is that of the depth of r²SCAN's 1s level, for the metals too. A shift with the hole comes from the cost in total energy of taking an electron from one atom's O 1s, In 3d, Ga 2p or Zn 2p shell and out of the cell, while the valence electrons relax, without spin, and the atoms and the other core electrons are held. That cost less the 1s level's depth is set against its mean over eight O, or two atoms of that metal, drawn at random from the perfect cell, and the difference is added to the initial-state shift. A defect's cell is aligned with the perfect one on the levels of the half of the atoms that lie furthest from the defect. The atoms described are any hydroxyl's O, the nearest metal to any H on metal and, where electrons are trapped, the nearby metal or pair of metals whose spheres gain most s electrons in r²SCAN. Beside an H, those must also match the metals that hold the electrons in our DFT code. If that leaves no O or no metal, the most changed one is added, which is that within 4 Å whose 1s level the defect moves most, up or down. In, Ga and Zn count as bonded to O within 2.65, 2.35 and 2.5 Å, and to H within 2.45, 2.2 and 2.25, and H to O within 1.3.", "film's_making": "The film is modelled by 8 cubic, periodic and stoichiometric cells of 174 atoms, with no surface and no hydrogen of their own. A learned potential cooled each from a melt, at 10 K/ps from 1,900 to 700 K, at no pressure. r²SCAN relaxed the cells to zero pressure, though a cube keeps a shear stress of about 1 GPa, and aged them: it put a vacancy (neutral, and +2) or a proton at each O, or a hydride beside each metal atom, relaxed, undid that and relaxed again, and kept any form that was over 0.04 eV lower with no O–O or metal–metal bond. A wider search can still find lower ones. A sputtered or ALD film isn't made so, and its structure may differ.", "known_errors": "An initial-state shift can have the wrong sign beside a defect: in our first 450 or so defects, r²SCAN's hole added 0.4 to 1.0 eV at a hydroxyl, and took 0.3 to 1.0 eV from a metal with trapped electrons, 0.2 ± 0.1 from a hydride's metal and 0.1 ± 0.2 from an O beside a vacancy. Beside a charged defect that was alone, with no free carriers, the shifts would be roughly 0.2 eV higher for each positive charge and lower for each negative one, which can be 100% of them, and that isn't added. The few drawn atoms leave the zero of the shifts with a hole unsure by about 0.04 eV, or 8% of a shift of 0.5 eV. In five defects' cells, a cutoff of 600 eV or four k-points moved r²SCAN's shifts by at most 0.01 eV, or 2% of their mean size. Between gases, such shifts were within about 5% of those of PySCF with all electrons, though each metal had only two or three gases. No larger cell was tried, and no second code has repeated a film.", "lab_check": "Against hydroxyls' measured O 1s shifts in eight crystalline hydroxides and oxyhydroxides, r²SCAN's were 14% (0.16 eV) off on average, mostly too small, which passes our bar of 25%. LAK's and HSE06's were 12% off. In amorphous InGaZnO₄, ZnGa₂O₄ and ZnAl₂O₄, seven separations of O 1s from a metal's line, less the same in that metal's own oxide, were 92% (0.23 eV) off in r²SCAN, which misses that bar, though the sources themselves scatter by 0.1 to 0.3 eV. The shifts of metal–metal bonds in GaSe and InSe had the right sign and were 33% too small, but are too few for a test. No shift at a vacancy or a hydride was checked.", "series": "XPS shifts: oxygen vacancies in amorphous Ga–Zn oxide (Ga:Zn = 5:1)", "cell": {"name": "cell 1, site 151", "atoms_with_no_defect": "Ga60 Zn12 O102", "side_Å": 12.77, "film's_density_g/cm³": 5.2}, "charge": "0", "metals_about_the_vacant_site_in_the_perfect_film": "Ga2Zn2", "atoms_within_4_Å_of_the_defect_or_described_below,_by_their_numbers_in_this_cell,_xyz_in_Å": "the vacant site: 0.00 0.00 0.00; Zn 62: 0.80 -0.29 1.31; Ga 48: -1.56 -0.23 0.35; Zn 69: -0.04 2.13 0.58; O 88: -1.68 -0.46 -1.53; Ga 29: -0.03 -0.81 -2.19; O 156: 1.66 1.49 1.09; O 92: -0.35 2.37 -1.40; O 99: 1.59 0.09 -2.30; O 141: 2.06 -1.74 1.16; O 157: -2.15 -2.06 0.53; O 143: 0.55 -2.49 -1.71; O 154: -0.97 1.97 2.32; O 87: -2.95 1.07 0.60; Ga 39: 1.14 1.89 -2.36; Ga 3: 1.74 -2.77 -0.29; O 167: 0.77 -0.34 3.30; Ga 35: -0.25 1.15 3.76; O 146: -0.68 -0.40 -3.87; O 129: 0.33 -3.82 0.99; Ga 54: -1.34 -3.36 1.61", "about_this_form": ["Ga 29 gains under 0.2 e of Bader charge in our DFT code's r²SCAN, or a tenth of the two trapped electrons, so it isn't counted as sharing them."], "atoms": [{"line": "O 1s of atom 156", "is": "the most changed O within 4 Å", "neighbours_(and_how_many_O_each_metal_has)": "Ga at 1.82 Å (5 O), Zn at 1.89 Å (4 O), Zn at 1.99 Å (3 O)", "from_the_defect_Å": 2.48, "in_the_perfect_film": "Ga at 1.86 Å (5 O), Zn at 1.96 Å (5 O), Zn at 1.97 Å (4 O), Ga at 2.14 Å (5 O)", "moved_from_there_Å": 0.9, "initial-state_shift_in_r²SCAN_eV": -1.17, "of_which_the_change_from_the_perfect_film_eV": -0.64, "shift_with_the_hole_eV": {"r²SCAN": -1.35, "LAK": -1.39, "HSE06": -1.43}}, {"line": "Ga 2p of atom 48", "is": "a metal with a share of the trapped electrons", "neighbours": "O at 1.91, 1.93 and 1.93 Å; nearest metal Zn at 2.54 Å", "from_the_defect_Å": 1.61, "in_the_perfect_film": "O at 1.83, 1.87, 1.90, 2.00 and 2.18 Å; nearest metal Zn at 2.88 Å", "moved_from_there_Å": 0.31, "s_electrons_gained_in_r²SCAN": 0.16, "initial-state_shift_in_r²SCAN_eV": -0.19, "of_which_the_change_from_the_perfect_film_eV": -0.38, "shift_with_the_hole_eV": {"r²SCAN": -0.66, "LAK": -0.69, "HSE06": -0.69}}, {"line": "Ga 2p of atom 29", "is": "a metal that gains s electrons but holds little of the trapped ones", "neighbours": "O at 1.81, 1.84, 1.85 and 1.85 Å; nearest metal Ga at 2.80 Å", "from_the_defect_Å": 2.34, "in_the_perfect_film": "O at 1.87, 1.92, 1.92, 1.93 and 1.94 Å; nearest metal Ga at 2.90 Å", "moved_from_there_Å": 0.42, "s_electrons_gained_in_r²SCAN": 0.05, "initial-state_shift_in_r²SCAN_eV": 0.38, "of_which_the_change_from_the_perfect_film_eV": 0.4, "shift_with_the_hole_eV": {"r²SCAN": 0.3, "LAK": 0.3, "HSE06": 0.31}}], "other_atoms_within_4_Å": {"columns": "the atom (and its neighbours), its distance from the defect in Å, its initial-state shift in r²SCAN, and the change in that from the perfect film, in eV", "rows": ["Zn 62 (3 O, was 4 O) 1.56 0.04 0.34", "Zn 69 (4 O, was 5 O) 2.21 -0.14 -0.10", "O 88 (Ga3, was Ga4) 2.32 -0.03 0.15", "O 92 (Ga2Zn) 2.77 0.37 -0.03", "O 99 (Ga3) 2.80 0.90 0.55", "O 141 (GaZn2, was GaZn3) 2.94 -0.59 -0.13", "O 157 (Ga3) 3.02 0.01 0.01", "O 143 (Ga3) 3.07 0.69 0.22", "O 154 (Ga2Zn, was Ga3Zn) 3.19 -0.36 -0.45", "O 87 (Ga3) 3.20 -0.16 0.05", "Ga 39 (4 O) 3.23 0.39 0.08", "Ga 3 (5 O) 3.28 0.08 -0.02", "O 167 (Ga2Zn) 3.41 -0.70 0.19", "Ga 35 (4 O, was 5 O) 3.94 -0.40 -0.02", "O 146 (Ga3) 3.95 -0.02 0.07", "O 129 (Ga3) 3.96 -0.25 -0.02", "Ga 54 (4 O) 3.96 -0.31 0.07"]}, "initial-state_shifts_in_r²SCAN_of_the_cell's_101_O": {"mean_change_from_the_perfect_film_of_the_12_within_4_Å_eV": 0.0, "greatest_eV": {"here": 0.91, "at_the_same_sites_in_the_perfect_film": 0.94}, "number_over_+0.8_eV": {"here": 4, "at_the_same_sites_in_the_perfect_film": 3}}, "mean_seconds_for_one_hole_on_16_vCPUs,_with_the_last_two_starting_from_r²SCAN's_orbitals": {"the start in PBEsol": 297, "r²SCAN": 341, "LAK": 375, "HSE06": 3082}, "run_times": ["r²SCAN ground state, with core levels and field gradients, in VASP, 2 runs (173 to 174 atoms): 474 to 551 s each on 16 vCPUs (Intel Xeon).", "single points with a core hole in r²SCAN, then LAK, then HSE06, in VASP, 3 runs (173 atoms): 3,626 to 4,816 s each on 16 vCPUs (AMD EPYC, Intel Xeon).", "LAK ground state, with core levels and field gradients, in VASP (173 atoms): 762 s on 16 vCPUs (AMD EPYC).", "HSE06 ground state, with core levels and field gradients, in VASP (173 atoms): 2,222 s on 16 vCPUs (Intel Xeon)."]}